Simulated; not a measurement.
{"formula": "Ba3Ga2Ge4O14", "space_group": "P321", "property": "lattice thermal conductivity", "of": {"temperature_K": 300}, "method": {"name": "the phonons' Boltzmann equation with three-phonon, four-phonon and isotope scattering, and wave-like tunnelling between branches, on forces from r²SCAN", "program": "The DFT code, phono3py 4.13 and FourPhonon 1.3, with our own scripts for the force constants", "known_error": "In our test of r²SCAN near 300 K on 44 crystals that are bonded in three dimensions, it lay typically 13% above single crystals' measured values and 50% above polycrystals', and one in ten was off by a factor of 2."}, "notes": ["The crystal is taken as perfectly ordered, and any mixing of its elements on one kind of site, as in a solid solution, would usually lower the conductivity, and greatly if their masses differ widely.", "The conductivity is a mean over directions, for the perfect lattice as it is at 0 K, whether or not that survives to this temperature.", "The force constants were fitted to the forces in 62 randomly displaced supercells, with Born charges found by perturbation theory with r²SCAN.", "The strongest bonds set the cubic forces' share, which says little of a loosely held atom.", "The carriers' medians are weighted by the heat that each mode carries, and that of the free path needn't be the product of the other two. These medians follow whichever modes still carry the heat, so more scattering can raise them.", "Branches are counted from the lowest at each wavevector.", "The phonons' mesh has 275 wavevectors, and a listed mode's share of the heat is that of all its equivalent wavevectors together. The modes nearest Γ also stand for the longer waves that the mesh misses, so their shares, and those of the lowest frequencies, depend on the mesh.", "Tunnelling between branches is in the conductivity, and is left out of the shares of the heat and of the medians.", "An element's sites are numbered in the order in which the structure lists them.", "Wavevectors q are in the reciprocal axes of the conventional cell.", "The remaining notes are on the crystal's structure and ground state.", "The gap in r²SCAN is typically 20 to 30% too narrow, by our tests."], "structure": {"cell": {"a": 8.617, "c": 5.009}, "sites": [["Ba", "3e", 0.4278, 0, 0], ["Ga", "2d", "1/3", "2/3", 0.5015], ["Ge", "1a", 0, 0, 0], ["Ge", "3f", 0.7559, 0, 0.5], ["O", "2d", "1/3", "2/3", 0.8537], ["O", "6g", 0.0975, 0.2042, 0.7706], ["O", "6g", 0.1649, 0.7177, 0.3532]], "relaxed_in": "r²SCAN", "starting_structure": "a calculated one from the Open Quantum Materials Database"}, "values": {"conductivity_W_per_m_K": 4.1, "conductivity_by_axis_W_per_m_K": {"a": 3.7, "b": 3.7, "c": 4.9}, "isotopically_pure_conductivity_W_per_m_K": 4.1, "conductivity_in_100_nm_grains_W_per_m_K": 2.6, "conductivity_by_axis_within_one_100_nm_grain_W_per_m_K": {"a": 2.3, "b": 2.3, "c": 3.2}, "frequency_below_which_heat_is_carried_in_100_nm_grains_cm-1": {"50%": 57, "90%": 177}, "percent_of_heat_by_the_lowest_three_branches_in_100_nm_grains": 69, "lattice_thermal_diffusivity_mm2_per_s": 1.8, "isochoric_heat_capacity_MJ_per_m3_K": 2.24, "heat_carriers": {"median_free_path_nm": 68, "median_speed_km_per_s": 2.8, "median_lifetime_ps": 16, "percent_of_heat_capacity_that_carries_half_the_heat": 0.43}, "frequency_below_which_heat_is_carried_cm-1": {"50%": 50, "90%": 127}, "percent_of_heat_by_frequency_cm-1": {"0 to 50": 48, "50 to 75": 31, "75 to 100": 9, "100 to 125": 2, "125 to 150": 3, "150 to 175": 1, "175 to 200": 1, "200 to 225": 1, "over 225": 4}, "percent_of_heat_by_branch": {"1": 28, "2": 28, "3": 24, "4": 3, "5": 1, "6": 1, "7 to 69": 15}, "modes_that_carry_the_most_heat": [{"branch": 3, "at": "q = (1/5, 0, 0)", "equivalent_wavevectors": 6, "frequency_cm-1": 49, "speed_km_per_s": 5.2, "lifetime_ps": 18, "percent_of_heat": 7.3}, {"branch": 1, "at": "q = (1/5, 0, 0)", "equivalent_wavevectors": 6, "frequency_cm-1": 27, "speed_km_per_s": 3.0, "lifetime_ps": 44, "percent_of_heat": 6.0}, {"branch": 3, "at": "q = (0, 0, 1/11)", "equivalent_wavevectors": 2, "frequency_cm-1": 34, "speed_km_per_s": 5.3, "lifetime_ps": 57, "percent_of_heat": 5.3}, {"branch": 2, "at": "q = (1/5, 0, 0)", "equivalent_wavevectors": 6, "frequency_cm-1": 29, "speed_km_per_s": 3.2, "lifetime_ps": 34, "percent_of_heat": 5.3}, {"branch": 3, "at": "q = (0, 1/5, 1/11)", "equivalent_wavevectors": 6, "frequency_cm-1": 62, "speed_km_per_s": 5.2, "lifetime_ps": 13, "percent_of_heat": 4.3}, {"branch": 3, "at": "q = (1/5, 0, 1/11)", "equivalent_wavevectors": 6, "frequency_cm-1": 58, "speed_km_per_s": 4.9, "lifetime_ps": 14, "percent_of_heat": 4.2}, {"branch": 2, "at": "q = (0, 1/5, 1/11)", "equivalent_wavevectors": 6, "frequency_cm-1": 31, "speed_km_per_s": 2.7, "lifetime_ps": 42, "percent_of_heat": 3.7}, {"branch": 1, "at": "q = (0, 1/5, 1/11)", "equivalent_wavevectors": 6, "frequency_cm-1": 30, "speed_km_per_s": 2.6, "lifetime_ps": 45, "percent_of_heat": 3.6}], "heat_capacity_weighted_anharmonic_linewidth_percent_of_frequency": 1.9, "cubic_forces_at_classical_thermal_displacements_percent_of_harmonic": 16, "four_phonon_percent_of_heat_carrying_phonons_scattering": 5, "tunnelling_percent_of_conductivity": 9}, "ground_state": {"method": "r²SCAN", "program": "dft", "energy_above_hull_meV_per_atom": 14, "magnetic_order": "none"}, "notes_on_the_results": {"notes": ["The conductivity would be 5% higher without four-phonon scattering, and unchanged in the relaxation-time approximation.", "Our own correction for the longest sound waves, which phono3py's mesh samples poorly, gives 18% of the conductivity.", "The grains' walls are taken to scatter every phonon. The conductivity in grains includes 0.37 W/(m K) of tunnelling, which was calculated again with the walls' scattering added to the modes' widths. The values by axis within one grain include tunnelling.", "Tunnelling isn't calculated again for the mean values without four-phonon scattering and with one isotope of each element, but is held at 0.36 W/(m K).", "By the fitted force constants, the lowest optical mode at Γ is 87 cm⁻¹, moving the atoms mostly along c, with 93% of its kinetic energy on Ba; and the lowest mode of the waves that double the cell, at M, is 61 cm⁻¹, moving the atoms mostly perpendicular to c, with 56% of its kinetic energy on Ba, 16% on O, 15% on Ga and 12% on Ge (10% on Ge2). A mode can be low because its atoms are heavy, so these shares needn't show which atom is held most loosely.", "A separate calculation of its harmonic spectrum, by frozen waves, found no imaginary mode at its own wavevectors."]}, "run_times": {"this_property": ["Drawing of randomly displaced supercells: 2 s on 4 vCPUs (AMD EPYC).", "r²SCAN single point, 64 runs: from 7 s (69 atoms, 4 k-points) to 33 s (115 atoms, 2×2×2 k-mesh) on 16 vCPUs (AMD EPYC), summing to 15 min.", "r²SCAN single point, 2 runs (92 atoms, 2 k-points): 17 to 19 s each on 4 vCPUs (AMD EPYC).", "r²SCAN DFPT permittivity and Born charges with their ground state (23 atoms, 36 k-points, further k-points of its own for the field's response): 21 s on 16 vCPUs (AMD EPYC).", "phono3py and FourPhonon, phonon Boltzmann transport with three-phonon scattering and randomly sampled four-phonon processes, after a fit of force constants to given forces (23 atoms, 275 three-phonon q-points): 4.8 min on 16 vCPUs (AMD EPYC).", "Together these used 5.3 vCPU-hours."]}}